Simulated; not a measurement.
{"material": "amorphous In₇₉Zn₁₄Ga₇ oxide", "family": "amorphous oxide semiconductors", "design": {"base": "In", "second": "Zn", "second_percent": 14, "third": "Ga", "third_percent": 7, "fourth": null, "fourth_percent": 0}, "nominal_atomic_percent": {"Ga": 2.88, "In": 32.51, "O": 58.85, "Zn": 5.76}, "method": "One cell of this glass, which learned potentials quenched from the melt and DFT then relaxed. One cell's values scatter about the glass's. Springs kept the hot anions from pairing. So fast a quench leaves more disorder than a real glass has, and the composition may really crystallise or unmix. VASP then calculated the cells in r²SCAN+rVV10 at one k-point, without spin. A cell counts as relaxed if no force is over 0.15 eV/Å. A learned potential proposes how the ions follow a strain or a field, and directions in which it slides are pinned. That can leave one cell's modulus a fifth too high. The moduli are Voigt's averages, an upper bound. Neighbours are counted within 1.32 times the cation's usual distance to its three nearest anions, and their means are over the cations. The mean bond length averages each kind of bond's median. The formation energy is from the elements' crystals and molecules, whose runs had their own cutoff and k-meshes, with no correction. The electrons' responses are plain r²SCAN's. The spectrum is of independent electrons on a finer mesh, with the empty bands raised by HSE06's shift. Tauc's line is fitted where α is 30,000 to 200,000 per cm, and no gap is given where it ends well below the cells' lowest transitions. The index is at 633 nm, from ε∞ in a finite field, with that spectrum's dispersion.", "check_against_measurements": {"summary": "Against measurements on dense films and bulk glasses of oxides and oxynitrides, this method's mean error, and its root-mean-square error in a change, were: density 1% low and 5% (45 cases); Young's modulus 18% low and 21% (29 cases); index 1% high and 3% (34 cases); dielectric constant κ 3% low and 37% (76 cases); Tauc gap 13% low and 23% (31 cases, and 1 with no value). Over amorphous materials of all sorts, they were 1% high and 2% for 50 bond lengths, and 1% high and 13% for 53 coordination numbers. No formation energy or thermal conductivity was compared.", "properties": {"density": {"bar": "met", "least_change_taken_as_resolved": "12%"}, "Young's modulus": {"bar": "missed, with an error in a change of 21% (23% among films), against a bar of 11% and 64% for predicting no change", "least_change_taken_as_resolved": "26%"}, "refractive index": {"bar": "missed, with an error in a change of 4.1% among films, against a bar of 3.5% and 19% for predicting no change", "least_change_taken_as_resolved": "7%"}, "dielectric constant κ": {"bar": "missed, with an error in a change of 37% (45% among films), against a bar of 15% and 90% for predicting no change", "least_change_taken_as_resolved": "57%"}, "mean bond length": {"bar": "missed, with an error in a change of 2.7% among films, against a bar of 2% and 22% for predicting no change", "least_change_taken_as_resolved": "4%"}, "mean coordination number": {"bar": "missed, with an error in a change of 13% (15% among films), against a bar of 10% and 69% for predicting no change", "least_change_taken_as_resolved": "17%"}}}, "atoms_in_the_cell": {"Ga": 3, "In": 33, "O": 60, "Zn": 6}, "density_g_per_cm3": 6.664, "youngs_modulus_gpa": 108.559, "mean_coordination": 5.357, "mean_bond_length_angstrom": 2.126, "formation_energy_ev_per_atom": -1.763, "bulk_modulus_gpa": 114.182, "shear_modulus_gpa": 40.46, "failures": [], "structure_from_the_learned_potential": {"cubic_cell_side_angstrom": 11.028, "positions_angstrom": {"Ga": [[10.232, 6.824, 4.253], [3.756, 3.786, 6.333], [7.515, 8.481, 4.79]], "In": [[9.431, 7.973, 7.168], [8.455, 3.82, 3.845], [0.821, 8.324, 2.093], [5.585, 1.075, 4.879], [2.066, 5.145, 0.785], [8.426, 0.434, 10.554], [0.303, 4.3, 6.187], [1.654, 7.72, 6.822], [4.005, 9.119, 4.893], [10.368, 5.673, 9.354], [9.572, 3.67, 0.928], [3.62, 2.445, 10.924], [5.81, 2.43, 8.466], [3.66, 10.753, 2.171], [8.768, 1.576, 5.926], [3.061, 2.867, 3.624], [6.694, 9.552, 2.013], [6.263, 2.325, 1.583], [7.783, 5.151, 6.812], [5.557, 6.094, 4.122], [3.098, 5.417, 8.68], [4.854, 10.484, 10.071], [0.813, 2.702, 9.583], [9.148, 0.467, 3.054], [3.11, 0.421, 7.246], [2.347, 5.877, 4.059], [1.253, 10.695, 9.996], [6.783, 10.601, 7.504], [6.765, 4.929, 10.012], [0.955, 10.422, 4.233], [9.976, 8.764, 10.831], [7.127, 7.916, 9.806], [8.193, 6.395, 1.671]], "O": [[9.124, 0.84, 7.8], [2.196, 4.406, 7.064], [2.504, 9.294, 3.05], [6.924, 4.797, 4.992], [9.865, 7.619, 1.428], [1.143, 6.651, 8.796], [5.839, 9.09, 8.715], [0.242, 4.456, 10.97], [3.337, 6.455, 10.735], [8.002, 9.358, 6.483], [3.724, 1.998, 5.801], [9.54, 2.226, 10.442], [4.899, 9.21, 0.856], [9.6, 5.886, 7.418], [7.93, 9.884, 3.657], [6.418, 6.603, 0.275], [6.943, 7.504, 2.992], [8.719, 7.161, 5.294], [1.127, 8.819, 0.046], [7.829, 9.38, 0.153], [0.519, 6.283, 5.478], [2.56, 3.851, 9.904], [9.361, 3.594, 5.753], [4.057, 4.622, 4.715], [10.207, 10.577, 9.976], [10.413, 0.44, 5.196], [4.795, 4.185, 7.812], [4.096, 1.298, 8.96], [6.655, 6.379, 8.309], [1.586, 1.419, 0.091], [10.907, 10.658, 2.269], [9.509, 5.508, 3.127], [7.757, 1.75, 4.117], [5.03, 2.162, 3.213], [9.155, 7.686, 9.281], [8.725, 5.279, 10.776], [7.588, 0.69, 1.462], [10.714, 3.713, 8.229], [2.199, 0.996, 3.121], [1.202, 0.932, 8.214], [5.713, 3.228, 10.67], [7.537, 3.702, 8.408], [6.685, 0.589, 9.398], [6.666, 1.557, 6.649], [5.175, 10.332, 3.571], [4.647, 0.844, 0.719], [3.037, 7.365, 5.318], [10.111, 2.399, 2.48], [1.317, 6.314, 2.307], [7.595, 3.963, 1.895], [1.421, 3.934, 4.353], [3.061, 3.545, 1.619], [4.936, 10.53, 6.352], [3.508, 7.344, 7.99], [2.277, 10.073, 5.867], [5.803, 7.821, 5.461], [0.131, 9.049, 7.356], [10.998, 8.471, 3.999], [2.996, 9.835, 9.271], [4.123, 6.488, 2.737]], "Zn": [[10.798, 10.953, 7.206], [4.609, 7.2, 1.05], [9.128, 2.636, 8.581], [0.703, 1.425, 1.886], [2.458, 7.956, 9.773], [5.295, 7.592, 7.382]]}}, "structure_relaxed_by_dft": {"cubic_cell_side_angstrom": 11.006, "positions_angstrom": {"Ga": [[10.214, 6.784, 4.208], [3.771, 3.789, 6.342], [7.504, 8.441, 4.774]], "In": [[9.454, 7.941, 7.141], [8.386, 3.812, 3.838], [0.809, 8.316, 2.103], [5.584, 1.075, 4.859], [2.087, 5.148, 0.817], [8.421, 0.457, 10.544], [0.295, 4.292, 6.201], [1.674, 7.691, 6.803], [4.005, 9.11, 4.879], [10.356, 5.669, 9.352], [9.572, 3.701, 0.96], [3.617, 2.435, 10.899], [5.813, 2.422, 8.45], [3.634, 10.716, 2.141], [8.752, 1.59, 5.919], [3.039, 2.841, 3.642], [6.674, 9.549, 2.005], [6.241, 2.323, 1.577], [7.775, 5.159, 6.78], [5.506, 6.088, 4.101], [3.097, 5.412, 8.687], [4.856, 10.465, 10.037], [0.799, 2.693, 9.601], [9.133, 0.461, 3.057], [3.11, 0.414, 7.238], [2.316, 5.842, 4.062], [1.25, 10.659, 9.956], [6.805, 10.586, 7.483], [6.738, 4.93, 9.966], [0.952, 10.398, 4.238], [9.948, 8.763, 10.844], [7.138, 7.914, 9.759], [8.136, 6.376, 1.653]], "O": [[9.09, 0.827, 7.791], [2.206, 4.433, 7.05], [2.505, 9.256, 3.049], [6.872, 4.789, 4.978], [9.812, 7.61, 1.462], [1.146, 6.636, 8.785], [5.838, 9.088, 8.685], [0.255, 4.471, 10.975], [3.337, 6.442, 10.706], [8.007, 9.31, 6.474], [3.721, 1.995, 5.802], [9.546, 2.246, 10.441], [4.881, 9.196, 0.839], [9.598, 5.861, 7.413], [7.916, 9.86, 3.651], [6.4, 6.607, 0.244], [6.895, 7.488, 2.972], [8.696, 7.098, 5.274], [1.132, 8.804, 0.059], [7.806, 9.374, 0.148], [0.518, 6.263, 5.463], [2.548, 3.836, 9.893], [9.319, 3.606, 5.739], [4.034, 4.61, 4.71], [10.186, 10.561, 9.95], [10.381, 0.445, 5.184], [4.805, 4.197, 7.832], [4.096, 1.298, 8.936], [6.665, 6.387, 8.27], [1.606, 1.384, 0.096], [10.881, 10.607, 2.253], [9.474, 5.461, 3.088], [7.729, 1.743, 4.106], [5.016, 2.177, 3.214], [9.169, 7.687, 9.265], [8.699, 5.27, 10.746], [7.569, 0.688, 1.468], [10.707, 3.691, 8.216], [2.188, 0.97, 3.129], [1.204, 0.947, 8.196], [5.701, 3.226, 10.647], [7.527, 3.706, 8.379], [6.685, 0.598, 9.384], [6.66, 1.566, 6.63], [5.16, 10.325, 3.542], [4.647, 0.839, 0.717], [3.043, 7.348, 5.282], [10.088, 2.368, 2.465], [1.271, 6.297, 2.324], [7.556, 3.968, 1.881], [1.383, 3.891, 4.362], [3.023, 3.505, 1.631], [4.945, 10.512, 6.337], [3.513, 7.332, 7.966], [2.282, 10.055, 5.856], [5.784, 7.809, 5.434], [0.163, 9.037, 7.336], [10.969, 8.455, 4.017], [2.998, 9.822, 9.224], [4.085, 6.411, 2.68]], "Zn": [[10.775, 10.934, 7.212], [4.609, 7.199, 1.035], [9.107, 2.64, 8.572], [0.707, 1.407, 1.875], [2.458, 7.953, 9.755], [5.292, 7.597, 7.357]]}}, "run_times": ["melt and quench on the learned potential PET-MAD-S 1.6 (with VASP's single points, to correct its pressure), 6 runs (100 to 102 atoms): 1,996 to 6,715 s each on 16 vCPUs (AMD EPYC, Intel Xeon).", "r²SCAN+rVV10 relaxation in VASP, 6 runs (100 to 102 atoms): 1,311 to 6,887 s each on 16 vCPUs (AMD EPYC, Intel Xeon).", "r²SCAN response to a field in VASP, 4 runs (100 to 102 atoms): 2,704 to 3,437 s each on 16 vCPUs (AMD EPYC).", "r²SCAN+rVV10 force constants in VASP, 4 runs (100 to 102 atoms): 1,096 to 5,267 s each on 16 vCPUs (AMD EPYC, Intel Xeon).", "r²SCAN+rVV10 elastic constants in VASP, 6 runs (100 to 102 atoms): 3,069 to 12,330 s each on 16 vCPUs (AMD EPYC).", "HSE06 levels in VASP, 4 runs (100 to 102 atoms): 275 to 416 s each on 16 vCPUs (AMD EPYC, Intel Xeon).", "r²SCAN optical spectrum in VASP, 4 runs (100 to 102 atoms): 1,403 to 2,159 s each on 16 vCPUs (AMD EPYC, Intel Xeon)."]}